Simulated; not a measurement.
{"formula": "SiSe2", "space_group": "Ibam", "property": "point defect", "of": {"defect": "Si vacancy"}, "method": {"name": "r²SCAN+rVV10 supercell at one k-point, searched from several starting structures in PBEsol, corrected for its size, and set against HSE06's band edges", "program": "VASP 6.6.1, with our DFT code for the band edges and the permittivity, and pydefect 0.10.1 for the correction", "known_error": "This sort of defect wasn't checked systematically, but donors' levels deeper than 0.1 eV were 0.4 eV from measured ones on average, and anion vacancies' 0.6 eV; formation energies were 0.5 eV off for Schottky and Frenkel pairs, nearly all in halides, and a like calculation of neutral oxygen vacancies was 0.8 eV off."}, "notes": ["Charges from +2 to −4 were calculated, in a supercell of 48 atoms whose images lie 11.7 Å apart. There, at one mean-value k-point, away from Γ, VASP relaxed 39 defect structures with PBEsol, and then, with r²SCAN+rVV10, the best at each charge that the defect held. A relaxation stops, often at its first step in the second functional, once it is predicted to gain under 4 meV more in the first or 8 meV in the second, and that gain is counted. One that runs out of steps may have up to 50 meV left. The size correction (after Kumagai and Oba) uses a static permittivity of 4.3 to 9.2 by axis.", "The remaining notes are on the crystal's structure and ground state.", "A real form can lie above another if it is made at high pressure or temperature. DFT can also misrank two forms, as r²SCAN puts rutile above anatase, and hcp Co above bcc.", "The gap in r²SCAN+rVV10 is typically 20 to 30% too narrow, by our tests."], "caution": "Some of these results are doubtful; see the notes after them.", "structure": {"cell": {"a": 5.999, "b": 9.57, "c": 5.849}, "sites": [["Si", "4a", 0, 0, 0.25], ["Se", "8j", 0.2146, 0.1244, 0]], "relaxed_in": "r²SCAN+rVV10", "starting_structure": "a measured one from the Crystallography Open Database"}, "values": {"stable_charges": null, "transition_levels": null, "formation_energy_with_fermi_level_at_valence_band_top_eV": null, "formation_energy_with_fermi_level_in_mid_gap_eV": null}, "ground_state": {"method": "r²SCAN+rVV10", "program": "our DFT code", "energy_above_hull_meV_per_atom": 15, "magnetic_order": "none"}, "notes_on_the_results": {"notes": ["The band edges are HSE06's, by our DFT code, 2.6 eV apart. Aligned by the mean electrostatic potential, HSE06's valence-band top lies 0.34 eV below r²SCAN+rVV10's, and its conduction-band bottom 0.27 eV above r²SCAN+rVV10's, whose gap is 2.01 eV with the supercell's settings. Unless it is said below, a deep level stays put while those edges move, so its depth changes by that edge's shift.", "The defect's levels aren't settled, since at a charge of +2 and −2 the whole cell rearranged. Started from the same rearrangement, the perfect supercell gains nothing that matters in PBEsol, so the rearrangement is the defect's own, and reaches too far for this cell.", "The study goes on without counting those runs of the defect, so none of the numbers below is settled. That leaves no calculated state at a charge of +2, though one there may be stable. It may lie far lower, so any formation energy below may be far too high, and any charge beyond those that were calculated is a guess. As the Fermi level rises through the gap, the defect's charge goes from +1 to 0, then −1, then −2. (+1/0) lies 0.36 eV above the valence-band top and 2.26 eV below the conduction-band bottom. (0/−1) isn't settled: it comes out 1.36 eV above the valence-band top and 1.26 eV below the conduction-band bottom, but would move towards the trapped hole's level by as much as that one is too deep. The crossing (0/−2) doesn't depend on that, and lies 1.93 eV above the valence-band top. (−1/−2) lies 2.49 eV above the valence-band top and 0.13 eV below the conduction-band bottom: its hole traps itself on a pair of Se that were 3.90 Å apart. That comes from the closed shell's own orbital, counted from the band edge, which avoids the self-interaction that spreads such a carrier. This level moves with that edge, so HSE06's shift is no part of its depth.", "At a charge of −2, one Se atom nearby moves 1.0 Å towards the site, and then has 1 Si at 2.22 Å and 1 Se at 2.47 Å. At a charge of 0, one Se atom nearby moves 2.0 Å, into the empty site, and then has 2 Se at 2.42 to 2.45 Å and 1 Si at 2.51 Å. At a charge of +1, with one unpaired electron and 48% of the atoms' spin on one Se, one Se atom nearby moves 2.0 Å, into the empty site, and then has 3 Se at 2.41 to 2.69 Å and 1 Si at 2.76 Å. At a charge of −1 the defect has the trapped hole. It is shared by two Se, which close from 3.90 to 3.74 Å and hold 40% and 27% of its orbital.", "Formation energy, not settled: 2.42 eV with the Fermi level in mid-gap (2.06 eV at the valence-band top and 1.03 eV at the conduction-band bottom), under the conditions of growth that favour the defect most, with a chemical potential, counted from the element at 0 K, of −1.47 eV for Si, in equilibrium with elemental Se. Under the conditions that favour it least, it costs 1.47 eV more.", "At a charge of +1 the defect can capture an electron from the conduction-band bottom, which frees 2.26 eV. Its luminescence isn't settled, since its levels aren't, so these numbers are only for information. The atoms then move, by 6.5 amu^½ Å in mass-weighted distance, and give 0.47 eV to phonons, so the emission peaks at 1.79 eV. Of that relaxation, 0.07 eV is the correction for the cell's size, mostly for the ions' polarisation beyond it. The motion and its forces are only those within the cell. By the forces that set off that motion, the phonons' mean energy is 26 meV, and so the Huang–Rhys factor is 18. That makes the band 0.26 eV wide at half its height in the cold, and 0.38 eV at 300 K. The two states' parabolas cross 1.7 eV up, which is the classical barrier to capture without light. Any error in HSE06's gap passes into these energies.", "At a charge of +2, 0, −1 and −2 at least one starting structure didn't settle, or rearranged the whole cell, and is left out. At a charge of −2 or above, the vacancy's holes can bond the anions around it in many ways. So further starting structures brought those anions together, or moved one towards the empty site. The most promising new structures, if any, were also relaxed in r²SCAN+rVV10, and count where it finds them clearly lower. A still lower one isn't ruled out.", "These further numbers aren't settled. States at a charge of +2 and −2 aren't counted, since the whole cell rearranged. If they are counted, then by r²SCAN+rVV10's own states, at +2, +1, 0, −1, −2, −3 and −4, without the trapped one, (+2/0) lies 0.46 eV above the valence-band top, and (−1/−2) lies 0.98 eV below the conduction-band bottom.", "At a charge of 0 and +1 it has in effect become Se on Si's site beside a vacancy of Se. No barrier to that change was calculated, so a plain vacancy may persist, with other levels. Only the nearest neighbours are listed, so longer bonds may be left out.", "The remaining notes are on the crystal's structure and ground state.", "The crystal lies 15 meV per atom above another structure of this formula, one built by analogy with a form of SiS₂, in space group P2_1/c, whose strongest bonds, judged by their lengths, form layers."]}, "run_times": {"this_property": ["Our DFT code, r²SCAN single point, 2 runs (6 atoms): 4 s (72 k-points) and 8 s (245 k-points) on 4 vCPUs (Intel Xeon 6975P-C).", "Our DFT code, r²SCAN single point with band energies, 3 runs (6 atoms): from 4 s (5×5×5 k-mesh, bands at 4 k-points) to 15 s (72 k-points, bands at 78 k-points) on 4 vCPUs, summing to 25 s.", "Our DFT code, HSE06 single point with band energies (6 atoms, 4×4×4 k-mesh, bands at 2 k-points): 30 s on 16 vCPUs (Intel Xeon).", "Our DFT code, r²SCAN DFPT Γ-point phonons, permittivity and Born charges with their ground state (6 atoms, 5×5×5 k-mesh, further k-points of its own for the field's response): 60 s on 4 vCPUs (Intel Xeon Platinum 8488C).", "pydefect, finite-size charge corrections, 45 runs: 2 to 3 s each on 4 vCPUs, summing to 97 s.", "Its runs, timed or not, include those on the perfect crystal, and any on an element, but not those behind its hull of competing phases."]}}